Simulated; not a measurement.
{"formula": "ZnSb2O6", "space_group": "P4_2/mnm", "property": "the gap in a hybrid whose exact exchange follows the crystal's screening at every distance", "method": {"name": "a range-separated dielectric-dependent hybrid, starting from the crystal as relaxed in r²SCAN", "program": "dft", "run_in": "DD-RSH-CAM with spin–orbit coupling", "in_general": "DD-RSH-CAM (Chen et al., 2018, Phys. Rev. Materials 2, 073803) has full exact exchange at short range, and at long range a share 1/ε∞, by r²SCAN. Elements beyond Ni bring spin–orbit coupling, except beside some lanthanides. Zero-point motion is omitted. On 37 semiconductors without O or Cu, at measured cells, its mean error was 0.16 eV, and plain HSE06's 0.22. Many oxides' gaps are 0.5 to 1 eV too wide. The DFT code gives the permittivity, the screening and the levels. Our own scripts fit the range, and find the band edges, taking levels between the k-mesh's points from a like hybrid of shorter range."}, "notes": ["The DFT code calculated the crystal as relaxed in r²SCAN, with no atom moved, and made its orbitals self-consistent in the dielectric-dependent hybrid DD-RSH-CAM. Here its share of exact exchange falls from 100% at short range to 23.7% at long range, and the rest is PBE's. The share is half way down when two electrons are 0.33 Å apart."], "values": {"band_gap_by_DD-RSH-CAM_in_eV": 4.1, "excess_of_the_least_direct_gap_over_the_band_gap_by_DD-RSH-CAM_in_eV": 0, "electronic_permittivity_by_r²SCAN": 4.21, "inverse_range_of_the_screening_in_Å⁻¹": 1.44}, "structure": {"cell": {"a": 4.682, "c": 9.294}, "sites": [["Zn", "2a", 0, 0, 0], ["Sb", "4e", 0, 0, 0.3322], ["O", "4f", 0.3111, 0.3111, 0], ["O", "8j", 0.3007, 0.3007, 0.3267]], "relaxed_in": "r²SCAN", "starting_structure": "a measured one from the Crystallography Open Database"}, "notes_on_the_results": {"notes": ["The share at long range is the inverse of the electronic permittivity, which by perturbation theory in r²SCAN is 4.21, the mean of the principal values 4.10, 4.10 and 4.44.", "The inverse range, μ = 1.44 Å⁻¹, is fitted to the screening, as calculated at 854 wavevectors in the random-phase approximation on r²SCAN's bands.", "Band gap in DD-RSH-CAM, with spin–orbit coupling: 4.10 eV, direct, at Γ. Without the coupling the band gap is 4.09 eV."]}, "run_times": {"this_calculation": ["r²SCAN DFPT permittivity and Born charges with their ground state (18 atoms, 64 k-points, further k-points of its own for the field's response): 34 s on 16 vCPUs (AMD EPYC).", "RPA@r²SCAN dielectric matrix at one q-point with its ground state (18 atoms, 4 k-points, 850 empty bands, 150 eV screening cutoff): 31 s on 16 vCPUs (AMD EPYC).", "DD-RSH-CAM single point (18 atoms, 75 k-points): 25 s on 16 vCPUs (AMD EPYC).", "DD-RSH-CAM's screened stand-in single point with band energies (18 atoms, 75 k-points, bands at 6 k-points): 2.6 min on 16 vCPUs (AMD EPYC).", "r²SCAN+SOC single point with band energies (18 atoms, 36 k-points, with a search for the band edges over many further k-points): 8 s on 16 vCPUs (AMD EPYC).", "DD-RSH-CAM+SOC single point (18 atoms, 75 k-points): 5.8 min on 16 vCPUs (Intel Xeon).", "DD-RSH-CAM's screened stand-in+SOC single point with band energies (18 atoms, 75 k-points, bands at 1 k-point): 3.2 min on 32 vCPUs (AMD EPYC).", "Together these used 4.4 vCPU-hours."]}}